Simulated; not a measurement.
{"formula": "BiInSe3", "space_group": "R3m", "property": "band gap's change with temperature", "method": {"name": "the non-adiabatic theory of Allen, Heine and Cardona, with r²SCAN's electrons and harmonic phonons from displaced atoms in a supercell", "program": "VASP 6.6.1, with our DFT code for the Born charges, the electronic permittivity and the expansion's effect on the gap; UPET 0.3.1 for the learned potentials; phonopy 4.13.0 to test the phonons; and our own scripts for the force constants, the longest polar waves, Fröhlich's estimate and the expansion", "known_error": "In our tests on tetrahedral group IV, III–V and II–VI semiconductors, 12 slopes near 300 K were typically 12% off measurement, mostly too gentle, and 15 zero-point shifts 40% off (most against the values in Miglio et al., arXiv:2011.12765), mostly too large in size, but other crystals may err far more: in LiH the method missed nearly all of the gap's measured fall from 0 to 300 K."}, "notes": ["Each shift, and each change of the cell, is from the static crystal, whose atoms are at rest. A band edge's shift is positive upward in energy. The edges' wave vectors are the ground state's, and a real or warm crystal may order its valleys otherwise. Excitons, spin–orbit coupling and the phonons' anharmonicity are left out.", "The thermal expansion is by the quasi-harmonic approximation to first order, in the learned potential PET-OMAD, on a structure that the potential relaxed and DFT didn't. Its strains are put on the cell that is given, and DFT gives their effect on the gap.", "That expansion may be far off, as the learned potential that gives it has no dispersion, which layers, chains and molecules need.", "The phonons were calculated in one supercell, of 135 atoms and with one wave vector for its electrons, and interpolated to a mesh of 20×20×20, with a correction for longer polar waves.", "A broadening of the levels by 20 meV leaves the polar phonons' part of the slope unsure by about 20%, and usually too steep.", "The interpolation has the atoms' dipoles but not their quadrupoles, which overstates the piezoelectric coupling to sound, and can steepen the gap's fall by a few hundredths of a meV/K.", "With Bi, spin–orbit coupling can change an edge and its shift.", "The vibrations are calculated without rVV10, in the cell that was relaxed with it.", "In our tests on layered HfS₂ and MoSe₂, the gap's fall from 0 to 300 K at a fixed lattice was a fifth and a half of the measured one (PMC9502516 and PMC8978178), and the expansion made both misses larger.", "Fröhlich's binding, αħω, is what the field of the polar phonons alone would give a carrier at its band edge, and is only for comparison. Its mass is the square of the mean of √m over directions and over the edge's bands, a polar phonon's energy from the edge.", "A band edge's k is in the reciprocal vectors of the cell that is given.", "The remaining notes are on the crystal's structure and ground state.", "The ground state's two gaps alone don't show whether spin–orbit coupling has inverted the bands.", "Without spin–orbit coupling, the gap in r²SCAN+rVV10 of a compound of Pb, Bi or Po can be far wider than the real one, as it is in PbTe and Bi₂Te₃.", "With spin–orbit coupling a gap in r²SCAN+rVV10 is usually too narrow, unless the bands are inverted, so it needn't be nearer the real one than the gap without."], "caution": "Some of these results are doubtful; see the notes after them.", "structure": {"cell": {"a": 4.046, "c": 28.743}, "sites": [["Bi", "3a", 0, 0, 0], ["In", "3a", 0, 0, 0.2021], ["Se", "3a", 0, 0, 0.3886], ["Se", "3a", 0, 0, 0.5968], ["Se", "3a", 0, 0, 0.8232]], "relaxed_in": "r²SCAN+rVV10", "starting_structure": "a calculated one from the Materials Project"}, "values": {"slope_at_300_K_meV_per_K": null, "zero_point_shift_meV": null, "shift_at_300_K_meV": null, "change_from_0_to_300_K_meV": null, "band_gap_at_300_K_in_r²SCAN+rVV10_eV": null, "by_vibrations_at_a_fixed_lattice": {"slope_at_300_K_meV_per_K": -0.29, "zero_point_shift_meV": -44, "shift_at_300_K_meV": -112}, "valence_edge_at_a_fixed_lattice": {"at": "a point near k = (0, 0.06, 1.44)", "slope_at_300_K_meV_per_K": 0.07, "zero_point_shift_meV": 17, "shift_at_300_K_meV": 32}, "conduction_edge_at_a_fixed_lattice": {"at": "the zone-boundary point k = (0, 0, 1.5)", "slope_at_300_K_meV_per_K": -0.22, "zero_point_shift_meV": -26, "shift_at_300_K_meV": -80}, "frohlich_coupling": {"hole": 1.3, "electron": 0.63}, "frohlich_binding_meV": {"hole": 25, "electron": 12}, "frohlich_mass_m_e": {"hole": 0.77, "electron": 0.19}, "mean_electronic_permittivity": 12.0, "mean_static_permittivity": 38.3, "mean_polar_phonon_meV": 19, "mean_phonon_meV": 14, "rms_displacement_along_one_axis_pm": {"Se": {"0 K": 4.6, "300 K": 12.3}, "In": {"0 K": 4.5, "300 K": 13.6}, "Bi": {"0 K": 3.7, "300 K": 12.4}}}, "ground_state": {"method": "r²SCAN+rVV10", "program": "our DFT code", "energy_above_hull_meV_per_atom": 4, "band_gap_eV": 1.03, "band_gap_with_spin_orbit_eV": 0.52, "magnetic_order": "none"}, "notes_on_the_results": {"notes": ["The expansion changes the volume by +0.39% at 0 K and +1.92% at 300 K, by which temperature it has changed a by +0.28% and c by +1.36%.", "That would move the gap by +7 meV at 0 K and +50 meV at 300 K, with a slope of +0.149 meV/K.", "With that expansion the gap's shifts at 0 and 300 K would be −36 and −62 meV, with a slope of −0.139 meV/K. Those totals are too unsure to be among the values, and the shifts at a fixed lattice aren't those of a real crystal.", "Halving that mesh moves the shifts at 0 and 300 K by 27 and 30 meV, and the slope by 0.02 meV/K, so they are rough.", "Another valley lies close to the conduction edge, and may shift differently.", "The valence edge's shift was taken 0.08 Å⁻¹ from it, at the nearest point that the sums' meshes hold, which makes it less sure.", "A few long sound waves come out imaginary or next to zero from the interpolation, and the imaginary ones are left out.", "In VASP's runs for the vibrations, the gap between the wave vectors of the ground state's edges is 1.05 eV before any shift.", "The modes that slide and bend the layers are therefore rough, and so is the slope, which they feed."]}, "run_times": {"this_property": ["Our DFT code, r²SCAN single point (5 atoms, 200 k-points): 10 s on 4 vCPUs (AMD EPYC).", "Our DFT code, r²SCAN DFPT permittivity and Born charges with their ground state (5 atoms, 200 k-points, further k-points of its own for the field's response): 19 s on 16 vCPUs (AMD EPYC).", "The learned potential PET-OMAD, relaxation, and quasi-harmonic phonons in supercells (5-atom unit cell): 41 s on 4 vCPUs (AMD EPYC).", "Our DFT code, r²SCAN+rVV10 single point, 4 runs (5 atoms, 392 k-points): 11 to 15 s each on 4 vCPUs (AMD EPYC), summing to 53 s.", "Our DFT code, r²SCAN+rVV10 single point with band energies, 4 runs (5 atoms, 100 k-points): from 10 s to 11 s (both of those: bands at 31 k-points) on 4 vCPUs (AMD EPYC), summing to 42 s.", "Our DFT code, r²SCAN+rVV10 single point with band energies, 4 runs (5 atoms, 100 k-points): from 7 s (bands at 15 k-points) to 11 s (bands at 26 k-points) on 4 vCPUs (AMD EPYC), summing to 34 s."]}}